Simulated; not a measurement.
{"formula": "Ac3Cu2RuO9", "space_group": "C2/m", "property": "orbital make-up of the electronic states", "method": {"name": "r²SCAN+U (U = 3 eV on Cu), with Löwdin's projections of the states", "program": "our DFT code", "known_error": "In our tests on eleven compounds of Cr to Ni, VASP's U, which acts on other orbitals than our DFT code's, gave the d states 1 to 9 points more of the valence edge, in one made the lowest empty state another band's, and moved the d states' centre up by up to 0.4 eV and the anion's p down by up to 0.6 in the five where those were compared, while another choice of orbitals often changes a share by 10 to 60% of itself."}, "notes": ["Our DFT code projects the states on free atoms' orbitals, made orthogonal by Löwdin's method, and our own script averages over energy, so counts and shares are approximate.", "A shell's centre is the mean energy of the middle 80% of its filled states, over all its element's atoms, and its marks are the means around their 10% and 90% points. Its count includes its share of the bonds, so a formally empty shell has one too.", "What a shell has below the lowest energy that is counted, as in the 2s bands of N, O and F, is left out, so its count can be short.", "Energies are from the Fermi level, and states are counted down to −12 eV. A shell may have gaps between its marks, so its centre is a mean and needn't be a level. Weight in a distant band can pull a mark far out, and the centre too.", "The U lowers the filled states of the shell that it acts on and raises the empty ones, so these figures depend on its size.", "Densities of states are of both spins, and are converged to about 5%, except beside narrow peaks and in dips. Those at the Fermi level are averaged over about 0.1 eV, so beside a steep edge they take in its tail.", "The rest of the states lies in shells that aren't named, such as most elements' outer s, or in no orbital, as between the atoms. Most metals' empty p shells aren't projected on, so their neighbours' counts and shares take in part of that weight.", "The d shell of Ac is wide enough to take in part of the neighbours' states, so its weight in the filled states and at the Fermi level can be too high.", "The f shell of Ac is empty in the free atom, so its count is mixed in from other states, and its weight in the filled states and at the Fermi level depends much on the projection.", "The values leave out spin–orbit coupling.", "The remaining notes are on the crystal's structure and ground state.", "The ground state's band edges weren't searched for again with spin–orbit coupling, so its gap with that may be too wide. The ground state's two gaps alone don't show whether spin–orbit coupling has inverted the bands.", "The magnetic orders were compared without spin–orbit coupling, which is strong on Ru, and can change which is lowest.", "r²SCAN+U can choose the wrong magnetic order, or give one to a crystal that really has none.", "With a U, an order of the d orbitals can distort a crystal far more than it really does."], "caution": "The crystal's structure or ground state is in some doubt; see the notes after the results.", "structure": {"cell": {"a": 9.641, "b": 5.74, "c": 6.977, "beta": 92.98}, "sites": [["Cu", "4i", 0.3373, 0, 0.8306], ["Ac", "2a", 0, 0, 0], ["Ac", "4i", 0.3324, 0, 0.3033], ["Ru", "2c", 0, 0, 0.5], ["O", "2b", 0, 0.5, 0], ["O", "4e", 0.25, 0.25, 0], ["O", "4i", 0.1873, 0, 0.6254], ["O", "8j", 0.0568, 0.2367, 0.3223]], "relaxed_in": "r²SCAN+U (U = 3 eV on Cu)", "starting_structure": "a calculated one from the Alexandria database"}, "values": {"filled_shells": {"Cu 3d": {"electrons_per_atom": 9.2, "centre_eV": -4.44, "lower_mark_eV": -6.4, "upper_mark_eV": -2.1}, "Ac 6d": {"electrons_per_atom": 1.0, "centre_eV": -4.28, "lower_mark_eV": -6.7, "upper_mark_eV": -2.4}, "Ac 5f": {"electrons_per_atom": 0.4, "centre_eV": -3.97, "lower_mark_eV": -6.7, "upper_mark_eV": -2.1}, "Ru 4d": {"electrons_per_atom": 5.5, "centre_eV": -5.46, "lower_mark_eV": -7.5, "upper_mark_eV": -1.6}, "O 2p": {"electrons_per_atom": 4.8, "centre_eV": -3.91, "lower_mark_eV": -6.7, "upper_mark_eV": -2.0}}, "states_at_the_fermi_level_per_eV_per_atom": 0.051, "mean_states_per_eV_per_atom_in_ranges_from_the_fermi_level": {"−1.5 to 0 eV": 0.13, "−0.3 to 0 eV": 0.032, "0 to 0.3 eV": 0.48, "0 to 1.5 eV": 0.22}, "shares_at_the_fermi_level_percent": {"Ru 4d": 49, "O 2p": 30, "Cu 3d": 13, "Ac 6d": 3, "Ac 5f": 1, "the rest": 3}, "states_at_the_fermi_level_per_eV_per_atom_of_its_element": {"Cu 3d": 0.049, "Ac 6d": 0.009, "Ac 5f": 0.003, "Ru 4d": 0.38, "O 2p": 0.026}}, "ground_state": {"method": "r²SCAN+U", "program": "our DFT code", "energy_above_hull_meV_per_atom": 14, "magnetic_order": "antiferromagnetic", "kind_of_order_is_decided_in_this_method": false}, "notes_on_the_results": {"notes": ["Within 1.5 eV of the Fermi level the density of states, per eV and atom and averaged over about 0.1 eV, is highest (0.70) at the lower end of that range. Within 1.5 eV of the Fermi level it is lowest (0.000) at the upper end of that range.", "The remaining notes are on the crystal's structure and ground state.", "The crystal's relaxation began in space group P-3m1 with 15 atoms in the primitive cell, and didn't keep that symmetry.", "Against the structure on which the magnetic orders were first compared, the lowest one's relaxation strains the crystal by up to 3.2% and shifts atoms by up to 0.36 Å.", "The magnetic order is in doubt, since the runs that ranked the orders may have filled the orbitals differently.", "The electrons with a U may settle in several states, and this is the lowest that a search found in this cell.", "The crystal comes out as a metal with its U, which suits insulators: a U favours moments, and an order of charges or orbitals that would open a gap can be missed."]}, "run_times": {"this_property": ["Our DFT code, r²SCAN+U single point with density of states (30 atoms, 7×7×7 k-mesh, 13×13×13 k-mesh for the density of states, spin-polarised): 31 min on 16 vCPUs (Intel Xeon)."]}}